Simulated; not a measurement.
{"formula": "Cu2Au3", "space_group": "C2/m", "property": "Bader charges", "method": {"name": "r²SCAN, with Bader's analysis of the density", "program": "our DFT code", "known_error": "In our tests on over 100 crystals, our DFT code's and VASP's mean charges of an element differed by 0.01 e in the median, and by about 0.3 e at most, in perchlorates, where our DFT code's match a calculation with all the electrons."}, "notes": ["A Bader charge is not an oxidation state: in a salt it's usually smaller, and in an alloy it also counts how the atoms share the space.", "Our own script averages the atoms' charges, and gives any maximum of the density on a bond between two like atoms of a non-metal or metalloid to those atoms.", "Electrons between the atoms, as in an electride, count as an atom's unless the density has a maximum there.", "The values leave out spin–orbit coupling."], "caution": "The crystal's structure or ground state is in some doubt; see the notes after the results.", "values": {"mean_charges_e": {"Cu": 0.38, "Au": -0.25}, "mean_basin_volumes_Å3": {"Cu": 11.3, "Au": 17.9}}, "structure": {"cell": {"a": 8.506, "b": 4, "c": 5.944, "beta": 131.05}, "sites": [["Cu", "4i", 0.4082, 0, 0.2113], ["Au", "2a", 0, 0, 0], ["Au", "4i", 0.2044, 0, 0.6239]], "relaxed_in": "r²SCAN", "starting_structure": "a calculated one from the Alexandria database"}, "ground_state": {"method": "r²SCAN", "program": "our DFT code", "energy_above_hull_meV_per_atom": 23, "magnetic_order": "none"}, "notes_on_the_results": {"notes": ["The remaining notes are on the crystal's structure and ground state.", "Another structure of this formula, one from Alexandria in space group I4/mmm, lies 23 meV per atom below the crystal."]}, "run_times": {"this_property": ["Our DFT code, r²SCAN single point with Bader charges (5 atoms, 1,152 k-points): 60 s on 4 vCPUs (Intel Xeon)."]}}